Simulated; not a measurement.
{"formula": "TiV4W2", "space_group": "P1", "property": "magnetic ground state among collinear orders", "method": {"name": "r²SCAN", "program": "dft", "known_error": "On metals of V to Ni other than oxides and halides in our tests, it told rightly whether a magnet has a net moment or is an antiferromagnet in 82 of 96, made strong magnets' net moments 14% too large on average, and gave moments to 13 of 22 that have no magnetic order. Its competing phases and elements may have used any of our builds. Put on one zero, their energies agreed within 0.13 meV per atom in nine of ten, but about one magnetic run in fifty ended in another state."}, "notes": ["The moments are spins alone, and a site's is that within a sphere whose radius is about 0.4 of its atom's shortest bond.", "A label such as Ti1 counts that element's sites, in the structure's order.", "The values with spin–orbit coupling rest on a further run, with no atom moved and the spins started along c. All the others leave it out.", "Plain r²SCAN's moments in the antiferromagnetic metals that we tested were about right where the measured ones are large, but 1 to 2 μB too high where those are about 2 μB or less. Plain r²SCAN also gives moments, small or large, to many metals that have no magnetic order."], "caution": "Some of these results are doubtful; see the notes after them.", "structure": {"cell": {"a": 5.29, "b": 6.878, "c": 6.891, "alpha": 113.51, "beta": 104.92, "gamma": 104.92}, "sites": [["Ti", "1a", 0, 0, 0], ["Ti", "1a", 0.1445, 0.5816, 0.8616], ["V", "1a", 0.0725, 0.2926, 0.4322], ["V", "1a", 0.2195, 0.8642, 0.3006], ["V", "1a", 0.3651, 0.4368, 0.1521], ["V", "1a", 0.4334, 0.7235, 0.5831], ["V", "1a", 0.5065, 0.0113, 0.0066], ["V", "1a", 0.638, 0.5732, 0.8585], ["V", "1a", 0.7799, 0.1461, 0.7146], ["V", "1a", 0.9253, 0.7183, 0.5664], ["W", "1a", 0.2813, 0.1485, 0.7204], ["W", "1a", 0.5714, 0.2947, 0.4337], ["W", "1a", 0.7109, 0.8614, 0.2871], ["W", "1a", 0.8664, 0.4342, 0.147]], "relaxed_in": "r²SCAN", "starting_structure": "a calculated one from the Alexandria database"}, "values": {"magnetic_order": "antiferromagnetic", "kind_of_order_is_decided_in_this_method": true, "net_moment_μB_per_formula_unit": 0.0, "site_moments_μB": {"Ti1": [0.24, -0.24], "Ti2": [0.18, -0.18], "V1": [0.36, -0.36], "V2": [0.38, -0.38], "V3": [0.16, -0.16], "V4": [0.75, -0.75], "V5": [0.75, -0.75], "V6": [0.87, -0.87], "V7": [0.34, -0.34], "V8": [0.21, -0.21], "W1": [0.07, -0.07]}, "with_spin_orbit": {"sizes_of_spin_moments_μB": {"Ti": 0.21, "V": {"from": 0.18, "to": 0.88}}}, "without_it_on_the_same_k_points": {"sizes_of_spin_moments_μB": {"Ti": 0.21, "V": {"from": 0.19, "to": 0.88}}}, "list_of_orders": [{"order": "spins opposed in all of the Ti1–V5 pairs at 2.62 Å, all of the V4–V6 pairs at 2.62 Å, half of the V4–V8 pairs at 2.64 Å, all of the V2–V4 pairs at 2.65 Å and none of the Ti1–V5 pairs at 2.65 Å (0.2 μB on only half of the Ti)", "energy_meV_per_magnetic_atom": -3.4}, {"order": "spins opposed in none of the V4–V6 pairs at 2.62 Å, half of the V4–V8 pairs at 2.64 Å and none of the V2–V4 pairs at 2.65 Å (0.1 μB on Ti and 0.4 to 0.8 μB on only 6/7 of the V)", "energy_meV_per_magnetic_atom": -2.1}, {"order": "spins opposed in all of the V4–V6 pairs at 2.62 Å, none of the Ti2–V6 pairs at 2.63 Å, all of the V4–V8 pairs at 2.64 Å and none of the Ti2–V6 pairs at 2.64 Å (0.2 μB on only half of the Ti and 0.2 to 0.7 μB on only 5/7 of the V)", "energy_meV_per_magnetic_atom": 0}]}, "ground_state": {"method": "r²SCAN", "program": "dft", "energy_above_hull_meV_per_atom": 35}, "notes_on_the_results": {"notes": ["By their coarse meshes of k-points, the list's energies can be several meV off.", "Spins are opposed in all of the V4–V6 pairs at 2.63 Å and in none of the V4–V5 pairs at 2.65 Å. The spins form (1 −1 0) layers 1.0 to 2.0 Å apart, three up and three down.", "This is the lowest state found from 48 collinear starts. The list's distances and energies, per magnetic atom, are from rougher runs with fewer k-points, on the structure relaxed from parallel spins. The order that ends lowest has all of Ti1–V5 at 2.62 Å, all of V4–V6 at 2.62 Å, none of Ti2–V6 at 2.63 Å, half of V4–V8 at 2.64 Å, all of Ti2–V6 at 2.64 Å, all of V2–V4 at 2.65 Å and none of Ti1–V5 at 2.65 Å opposed. With the two compared states relaxed and with the full k-points, this state lies 3.7 meV per magnetic atom below the state that parallel spins led to. Some spins of a parallel start turned over by themselves, so there is no relaxed parallel state to compare with. The list leaves out further states, from +0.5 up. The atoms that count as magnetic here are 3/8 of the V."]}}